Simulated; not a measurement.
{"formula": "Ba(O2)2", "space_group": "C2/c", "property": "vacancy", "of": {"defect": "O vacancy", "charge": 0}, "method": {"name": "r²SCAN supercell, relaxed in a fixed cell", "program": "dft", "known_error": "In 25 pure metals the vacancy's energy was 0.3 eV from the measured one on average and up to 1.1 eV off, and O's in twelve oxides 0.8 eV and up to 1.9; no alloy or metallic compound was checked, and of magnetic compounds only two oxides, whose O vacancies were 0.3 and 0.9 eV too high."}, "notes": ["An element's sites are numbered in the order in which the structure lists them.", "The remaining notes are on the crystal's structure and ground state.", "r²SCAN can give a metal moments that are too large, or that the real one lacks, and can choose the wrong order."], "caution": "Some of these results are doubtful; see the notes after them.", "structure": {"cell": {"a": 5.113, "b": 8.391, "c": 6.74, "beta": 91.89}, "sites": [["Ba", "4e", 0, 0.149, 0.25], ["O", "8f", 0.0636, 0.1685, 0.6617], ["O", "8f", 0.0909, 0.4586, 0.0419]], "relaxed_in": "r²SCAN", "starting_structure": "a calculated one from the Alexandria database"}, "values": {"formation_energy_with_its_atom_put_in_its_element_eV": null, "element_as": null, "change_of_net_moment_muB": null}, "ground_state": {"method": "r²SCAN", "program": "dft", "energy_above_hull_meV_per_atom": 58, "magnetic_order": "ferromagnetic", "kind_of_order_is_decided_in_this_method": false}, "notes_on_the_results": {"notes": ["Another defect let the crystal relax to a form that is 4 meV per atom lower, so the crystal may be unstable, though in a metal so small a gain may come from the sampling of k-points.", "Its energy isn't settled. Of the 47 atoms over 5.1 Å away, it moves 2 by more than the 0.5 Å that is allowed. The largest such move is O's 0.73 Å, so the supercell may be too small for it, or the crystal unstable. In a supercell of 80 atoms that repeats every 10.8 Å, the calculation gave 0.01 eV for the vacancy on O2, against O₂ molecules. The vacancy is set against the supercell relaxed without it, which lies 0.19 eV under the undistorted crystal. The cell's net moment changed by −2.00 μB. A lone vacancy's energy in this crystal may be very different, so nothing here counts as a value. A learned potential (PET-OMat) gave DFT its first guess.", "The remaining notes are on the crystal's structure and ground state.", "The magnetic order is undecided, since the lowest states are too close to rank with confidence.", "The crystal's O₂ or O₃ groups have unpaired electrons, which r²SCAN spreads into a band. The superoxides of K, Rb and Cs are really insulators (Kováčik et al., 2012, arXiv:1206.1423), and this crystal may well be one too."]}, "run_times": {"this_property": ["The learned potential PET-OMat, relaxations of a supercell with a vacancy (79 atoms, 2 defect positions): 3.9 min on 16 vCPUs (AMD EPYC).", "r²SCAN relaxation in a fixed cell, 5 runs (16 k-points, spin-polarised): from 8.4 min (79 atoms, 26 steps) to 12 min (79 atoms, 25 steps) on 16 vCPUs (AMD EPYC), summing to 49 min.", "r²SCAN single point, 5 runs (spin-polarised): from 18 s (10 atoms, 1,152 k-points) to 15 min (80 atoms, 144 k-points) on 16 vCPUs (AMD EPYC), summing to 32 min.", "r²SCAN single point (10 atoms, 128 k-points, spin-polarised): 18 s on 4 vCPUs (AMD EPYC).", "Together these used 23 vCPU-hours.", "Its runs, timed or not, include those on the perfect crystal, but not any shared ones behind its element's energy."]}}